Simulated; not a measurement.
{"formula": "Zr4Co3Cu", "space_group": "Pmm2", "property": "relaxed structure and formation energy", "method": {"name": "r²SCAN", "program": "dft", "known_error": "On magnetic metals in our tests, it missed measured formation enthalpies by 0.08 eV per atom and volumes by 2% on average. Its competing phases and elements may have used any of our builds. Put on one zero, their energies agreed within 0.13 meV per atom in nine of ten, but about one magnetic run in fifty ended in another state."}, "notes": ["A learned potential took the relaxation's first steps, and DFT finished it. No distortion of lower symmetry was looked for, except any that an order of spins or orbitals brings, so the crystal may be unstable against one.", "The hull is built from a list of measured and predicted phases of these elements, in the same method. Most of those were relaxed by a learned potential and then loosely by DFT, which in a few left the potential's cell as it was.", "In our tests the cohesive energies of 22 transition metals missed by 0.4 eV per atom on average, and a compound carries its elements' errors in proportion.", "The states at the Fermi level are averaged over about 0.1 eV.", "A label such as Zr1 counts that element's sites, in the structure's order.", "The formation energy is relative to ω-Zr (lower in r²SCAN than its usual form), ferromagnetic fcc Co (lower in r²SCAN than its usual form) and fcc Cu.", "Our list of phases has no other structure of this formula, so none was compared.", "r²SCAN puts the magnetic metals Cr, Fe and Co too low in energy beside many of their compounds, so one that has been made can seem unstable, most of all where that element is among its competing phases. In our tests, the formation energies of CoSb, Co₂P, Zr₂Co, HfCo₂, FeGe, FeSi and Cr₃Si lay about 0.1 to 0.2 eV per atom above measured ones, but those of Pt's alloys with Cr or Fe (CrPt₃, FePt, FePt₃ and Fe₃Pt) lay about as far below.", "r²SCAN can give a metal moments that are too large, or that the real one lacks, and can choose the wrong order."], "caution": "Some of these results are doubtful; see the notes after them.", "values": {"formation_energy_eV_per_atom": -0.213, "energy_above_hull_meV_per_atom": 66, "cohesive_energy_eV_per_atom": 5.32, "band_gap_eV": 0.0, "states_at_fermi_level_per_eV_per_atom": 0.79, "unenhanced_sommerfeld_coefficient_mJ_per_K2_per_mol_of_atoms": 1.85, "density_g_per_cm3": 7.55, "volume_Å3_per_atom": 16.65, "magnetic_order": "antiferromagnetic", "kind_of_order_is_decided_in_this_method": true, "net_moment_μB_per_formula_unit": 0.0, "dimensions_of_bonding": 3, "is_polar": true, "nearest_neighbours_Å": {"Co–Cu": 2.6, "Zr–Co": 2.61}, "neighbours": {"Zr1": "3 Co (1 at 2.65 and 2 at 2.71 Å), 4 Cu at 2.72 Å and 8 Zr (2 at 3.23, 4 at 3.45 and 2 at 3.55 Å)", "Zr2": "5 Co (1 at 2.61 and 4 at 2.73 Å), 2 Cu at 2.75 Å and 6 Zr (2 at 3.23 and 4 at 3.38 Å)", "Zr3": "7 Co (4 at 2.70, 2 at 2.75 and 1 at 2.79 Å) and 8 Zr (2 at 3.23 and 6 at 3.38 Å)", "Zr4": "6 Co at 2.68 Å, 1 Cu at 2.85 Å and 8 Zr (2 at 3.23, 2 at 3.38 and 4 at 3.45 Å)", "Co1 and Co2": "7 Zr at 2.61 to 2.75 Å and 2 Co at 2.71 Å", "Co3": "2 Cu at 2.60 Å, 7 Zr (2 at 2.71, 4 at 2.73 and 1 at 2.79 Å) and 2 Co at 3.23 Å", "Cu": "2 Co at 2.60 Å, 7 Zr (4 at 2.72, 2 at 2.75 and 1 at 2.85 Å) and 2 Cu at 3.23 Å"}, "lowest_mixture_of_other_formulas": [{"formula": "ZrCo", "space_group": "Pm-3m", "share_of_atoms": 0.75, "formation_energy_eV_per_atom": -0.318, "structure_is_from": "the Materials Project"}, {"formula": "Zr7Cu10", "space_group": "Cmce", "share_of_atoms": 0.164, "formation_energy_eV_per_atom": -0.183, "structure_is_from": "the Materials Project"}, {"formula": "Zr2Cu", "space_group": "I4/mmm", "share_of_atoms": 0.086, "formation_energy_eV_per_atom": -0.128, "structure_is_from": "the Materials Project"}], "energy_above_that_mixture_meV_per_atom": 66}, "structure": {"cell": {"a": 3.228, "b": 4.197, "c": 9.828}, "sites": [["Zr", "1a", 0, 0, 0], ["Zr", "1b", 0, 0.5, 0.2908], ["Zr", "1c", 0.5, 0, 0.5048], ["Zr", "1d", 0.5, 0.5, 0.7744], ["Co", "1a", 0, 0, 0.7307], ["Co", "1b", 0, 0.5, 0.5564], ["Co", "1c", 0.5, 0, 0.221], ["Cu", "1d", 0.5, 0.5, 0.064]], "relaxed_in": "r²SCAN", "before_relaxation": {"source": "a calculated one from the Alexandria database", "space_group": "Pmm2", "cell": {"a": 3.312, "b": 4.139, "c": 9.807}, "sites": [["Zr", "1a", 0, 0, 0], ["Zr", "1b", 0, 0.5, 0.2929], ["Zr", "1c", 0.5, 0, 0.5055], ["Zr", "1d", 0.5, 0.5, 0.7756], ["Co", "1a", 0, 0, 0.7313], ["Co", "1b", 0, 0.5, 0.5591], ["Co", "1c", 0.5, 0, 0.2232], ["Cu", "1d", 0.5, 0.5, 0.066]]}}, "notes_on_the_results": {"notes": ["In a separate calculation of its elastic constants at 0 K, a strain lowered the structure's energy, so it came out mechanically unstable. These values are for it undistorted.", "The relaxed crystal is itself among the listed phases, one from Alexandria."]}, "run_times": {"relaxation_and_ground_state": ["The learned potential PET-OMat, first guess at the structure, which DFT may not use (8 atoms): 11 s on 4 vCPUs (AMD EPYC).", "r²SCAN single point (8 atoms, 72 k-points, spin-polarised): 18 s on 4 vCPUs (Intel Xeon 6975P-C).", "r²SCAN single point (8 atoms, 672 k-points, spin-polarised): 18 s on 16 vCPUs (AMD EPYC 9R45).", "r²SCAN relaxation (8 atoms, 294 k-points, spin-polarised, 6 steps): 3.4 min on 4 vCPUs (AMD EPYC 7R43).", "r²SCAN single point, 9 runs (8 atoms, light settings): from 15 s (324 k-points) to 37 s (336 k-points, spin-polarised) on 4 vCPUs (AMD EPYC), summing to 4.6 min.", "r²SCAN single point, 12 runs (spin-polarised): from 20 s to 56 s (both of those: 16 atoms, 168 k-points, light settings) on 16 vCPUs, summing to 6.6 min.", "r²SCAN single point (16 atoms, 180 k-points, spin-polarised, light settings): 4.2 min on 16 vCPUs (AMD EPYC).", "r²SCAN relaxation, 3 runs (spin-polarised): from 28 s (8 atoms, 294 k-points, 6 steps) to 49 s (16 atoms, 140 k-points, 6 steps) on 16 vCPUs (AMD EPYC), summing to 2.1 min.", "r²SCAN single point with band energies (16 atoms, 336 k-points, bands at 192 k-points, spin-polarised): 75 s on 16 vCPUs (AMD EPYC).", "Together these used 4.4 vCPU-hours."]}}